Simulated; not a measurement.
{"formula": "BaAgCuS2", "space_group": "Cmme", "property": "relaxed structure and formation energy", "method": {"name": "r²SCAN", "program": "dft", "known_error": "On compounds other than oxides and halides in our tests, it missed measured formation enthalpies by 0.06 eV per atom and volumes by 1.6% on average. Its competing phases and elements may have used any of our builds. Put on one zero, their energies agreed within 0.13 meV per atom in nine of ten, but about one magnetic run in fifty ended in another state."}, "notes": ["A learned potential took the relaxation's first steps, and DFT finished it. No distortion of lower symmetry was looked for, except any that an order of spins or orbitals brings, so the crystal may be unstable against one.", "The hull is built from a list of measured and predicted phases of these elements, in the same method. Most of those were relaxed by a learned potential and then loosely by DFT, which in a few left the potential's cell as it was.", "In our tests the cohesive energies of 22 transition metals missed by 0.4 eV per atom on average, and a compound carries its elements' errors in proportion.", "Our list of phases has no other structure of this formula, so none was compared.", "r²SCAN puts Cu's and Ag's filled d levels too high, so such a compound's gap is typically 0.6 to 1.1 eV too narrow, and can close."], "structure": {"cell": {"a": 5.902, "b": 13.689, "c": 5.451}, "sites": [["Ag", "4a", 0.25, 0, 0], ["Ba", "4g", 0, 0.25, 0.2448], ["Cu", "4d", 0, 0, 0.5], ["S", "8m", 0, 0.1258, 0.741]], "relaxed_in": "r²SCAN", "before_relaxation": {"source": "a calculated one from the Alexandria database", "space_group": "Cmme", "cell": {"a": 5.975, "b": 13.674, "c": 5.515}, "sites": [["Ag", "4a", 0.25, 0, 0], ["Ba", "4g", 0, 0.25, 0.2452], ["Cu", "4d", 0, 0, 0.5], ["S", "8m", 0, 0.1263, 0.7416]]}}, "values": {"formation_energy_eV_per_atom": -1.072, "energy_above_hull_meV_per_atom": 37, "cohesive_energy_eV_per_atom": 4.01, "band_gap_eV": 1.39, "gap_is_direct": false, "least_direct_gap_eV": 1.69, "density_g_per_cm3": 5.62, "volume_Å3_per_atom": 22.02, "magnetic_order": "none", "dimensions_of_bonding": 3, "is_polar": false, "nearest_neighbours_Å": {"Cu–S": 2.17, "Ag–S": 2.67, "Ba–S": 3.19}, "neighbours": {"Ag": "4 S at 2.67 Å, 2 Ag at 2.95 Å and 4 Cu at 3.10 Å [AgS₄ tetrahedron, angles 100 to 116°]", "Ba": "8 S (2 at 3.19, 2 at 3.23 and 4 at 3.41 Å) [BaS₈ cube]", "Cu": "2 S at 2.17 Å (180° apart), 2 Cu at 2.95 Å and 4 Ag at 3.10 Å", "S": "1 Cu at 2.17 Å, 2 Ag at 2.67 Å and 4 Ba (1 at 3.19, 1 at 3.23 and 2 at 3.41 Å)"}, "shortest_distances_of_other_pairs_Å": {"Ba–Cu": 3.69, "Ag–Ba": 3.96, "Ba–Ba": 3.98}, "lowest_mixture_of_other_formulas": [{"formula": "BaCu3S3", "space_group": "Pm-3n", "share_of_atoms": 0.467, "formation_energy_eV_per_atom": -0.911, "structure_is_from": "Alexandria"}, {"formula": "BaAg2S2", "space_group": "R-3", "share_of_atoms": 0.333, "formation_energy_eV_per_atom": -1.079, "structure_is_from": "our own calculations"}, {"formula": "BaS", "space_group": "Fm-3m", "share_of_atoms": 0.133, "formation_energy_eV_per_atom": -2.428, "structure_is_from": "the Materials Project"}, {"formula": "Ag", "share_of_atoms": 0.067}], "energy_above_that_mixture_meV_per_atom": 37}, "notes_on_the_results": {"notes": ["Through its 4 S, Ag shares edges with 2 Ag and 4 Ba, and corners with 8 Ba. Through its 8 S, Ba shares faces with 4 Ba, edges with 4 Ag and 4 Ba, and corners with 8 Ag. That count leaves out Cu.", "The formation energy is relative to fcc Ag, bcc Ba, fcc Cu and orthorhombic S₈.", "The BaAg₂S₂ in the mixture lies 27 meV per atom below a measured form, which is in space group P-3m1 (COD 1509711).", "No moments survive from a start with parallel spins.", "The band gap is indirect, from the zone-boundary point k = (0, 0, 0.5) to the zone-boundary point k = (0, 1, 0). The least direct gap lies at the zone-boundary point k = (0, 0, 0.5). Here k is in the reciprocal axes of the conventional cell."]}, "run_times": {"relaxation_and_ground_state": ["The learned potential PET-MAD, first guess at the structure, which DFT may not use (10 atoms): 13 s on 4 vCPUs (AMD EPYC).", "r²SCAN single point, 2 runs (10 atoms): 19 s (48 k-points, spin-polarised) and 19 s (160 k-points) on 4 vCPUs (AMD EPYC).", "r²SCAN relaxation (10 atoms, 48 k-points, 5 steps): 23 s on 4 vCPUs (AMD EPYC).", "r²SCAN single point with band energies, 3 runs (10 atoms, 48 k-points): from 13 s (bands at 7 k-points) to 26 s (bands at 73 k-points) on 4 vCPUs (AMD EPYC), summing to 54 s.", "Together these used 8.5 vCPU-minutes."]}}